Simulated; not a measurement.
{"formula": "Mg2SiSe4", "space_group": "Pnma", "property": "surface energy and band edges", "of": {"face": "(1 0 0)", "termination": "Mg, with 2 Se at 0.87 Å beneath it as cut"}, "method": {"name": "r²SCAN on a slab, with HSE06 for the band edges that are marked so", "program": "dft", "known_error": "In our tests on ten faces, ionisation energies were on average 0.4 eV off in HSE06 and 0.8 in r²SCAN, and up to 1.1 and 1.7 too low (MgO), and seven faces' affinities 0.3 and 0.4 eV off on average, and up to 0.9 and 1.2; the surface energy is untested."}, "notes": ["The band edges are the crystal's own, and leave out the face's states in the gap.", "The cut breaks 12.3 Mg–Se (2.75 to 2.76 Å) bonds per nm², for the two new faces together.", "The slab is bare and stoichiometric. A learned potential (PET-OMat) chose its cut and starting positions, from which r²SCAN relaxed it, with its middle held. A reconstruction may have been missed.", "The remaining notes are on the crystal's structure and ground state.", "The gap in r²SCAN is typically 20 to 30% too narrow, by our tests."], "caution": "Some of these results are doubtful; see the notes after them.", "values": {"surface_energy_J_per_m2": 0.33, "ionisation_energy_eV": 6.69, "electron_affinity_eV": 4.06, "ionisation_energy_hse06_eV": 7.0, "electron_affinity_hse06_eV": 3.94, "gap_at_face_eV": 2.24, "filled_surface_states_above_valence_top_eV": 0.39, "tensile_surface_stress_averaged_over_directions_N_per_m": -0.9, "outer_atoms_move_out_from_slab_middle_A": {"Mg": -1.65}}, "structure": {"cell": {"a": 13.405, "b": 7.831, "c": 6.254}, "sites": [["Mg", "4a", 0, 0, 0], ["Mg", "4c", 0.2318, 0.25, 0.4939], ["Si", "4c", 0.4111, 0.25, 0.9045], ["Se", "4c", 0.0677, 0.25, 0.7431], ["Se", "4c", 0.4076, 0.25, 0.2646], ["Se", "8d", 0.1673, 0.5212, 0.2491]], "relaxed_in": "r²SCAN", "starting_structure": "a calculated one from the Materials Project", "slab": {"atoms": 56, "thickness_A": 26.8, "surface_cell": {"a": 6.25, "b": 7.83, "gamma": 90.0}}}, "ground_state": {"method": "r²SCAN", "program": "dft", "energy_above_hull_meV_per_atom": 0, "magnetic_order": "none"}, "notes_on_the_results": {"notes": ["Relaxing moves Mg atoms by up to 1.8 Å, so the values are of a face that has rearranged, and may no longer end as it was cut."]}, "run_times": {"this_property": ["The learned potential PET-OMat, first guess at the structure, which DFT may not use (28 atoms): 10 s on 4 vCPUs (AMD EPYC).", "The learned potential PET-OMat, screening and relaxations of candidate slabs, 4 runs (at most 128 atoms): from 98 s (1 face) to 7.4 min (13 faces) on 16 vCPUs (AMD EPYC), summing to 13 min.", "r²SCAN relaxation in a fixed cell, 6 runs (cell with vacuum): from 19 s (28 atoms, 9 k-points, 4 steps) to 4.6 min (168 atoms, 4 k-points, 6 steps) on 16 vCPUs (AMD EPYC), summing to 12 min.", "r²SCAN single point, 6 runs (28 atoms): from 26 s (20 k-points) to 47 s (12 k-points, cell with vacuum) on 4 vCPUs (AMD EPYC), summing to 3.5 min.", "r²SCAN single point, 12 runs: from 28 s (84 atoms, 2 k-points, cell with vacuum) to 10 min (140 atoms, 24 k-points, cell with vacuum) on 16 vCPUs (AMD EPYC), summing to 34 min.", "r²SCAN single point with band energies, 3 runs (cell with vacuum): from 78 s (56 atoms, 12 k-points, bands at 16 k-points) to 7.6 min (168 atoms, 4 k-points, bands at 14 k-points) on 16 vCPUs (AMD EPYC), summing to 16 min.", "r²SCAN single point with band energies (28 atoms, 18 k-points, bands at 1 k-point): 23 s on 4 vCPUs (AMD EPYC).", "HSE06 single point (28 atoms, 18 k-points): 25 s on 32 vCPUs (AMD EPYC).", "HSE06 single point, 3 runs (cell with vacuum): from 35 s (28 atoms, 4 k-points) to 2.6 min (112 atoms, 1 k-point) on 16 vCPUs (AMD EPYC), summing to 5.6 min.", "Together these used 22 vCPU-hours.", "These runs were for 5 cuts of its faces together."]}}